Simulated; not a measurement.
{"formula": "Y2CuFeO6", "space_group": "P2_1/c", "property": "dielectric response", "method": {"name": "r²SCAN+U (U = 2.5 eV on Fe) finite displacements for the vibrations and the Born charges, by forces and Berry phases, and HSE06 perturbation theory for the electronic permittivity, at 0 K, in its magnetic order", "program": "dft", "known_error": "In our tests of this method on magnetic insulators in which HSE06 gave a value, most of them with a U, the electronic permittivity was typically 5% from the measured one (12 crystals, whose mean errors reached 10%), and the static one typically 7% (15, many measured at room temperature, whose mean errors reached 21%)."}, "notes": ["Perturbation theory here doesn't take r²SCAN with spin, so the electronic permittivity is HSE06's, on the same structure.", "The indices and the reflectance, at normal incidence, hold well below the gap and above the vibrations, and the polarisability is by Clausius and Mossotti's relation. A single permittivity is a mean over directions, and the single index and the reflectance follow from the mean electronic permittivity. The principal indices are listed lowest first, and the birefringence is their spread.", "Tensors have x along a and y in the plane of a and b, and a Born tensor is that of the atom at its site's listed position, with a row for each direction of the field. An element's sites are numbered in the structure's order.", "The listed frequencies are harmonic, at Γ and transverse, with each degenerate set given once. Stability away from Γ wasn't calculated.", "The remaining notes are on the crystal's structure and ground state.", "r²SCAN binds monovalent Cu in oxides too weakly against divalent Cu and the metal, by about 0.1 eV for each Cu atom in our test against measurement. So it makes Cu₂O unstable against CuO and Cu, though the real one is stable.", "r²SCAN+U can choose the wrong magnetic order, or give one to a crystal that really has none."], "caution": "Some of these results are doubtful; see the notes after them.", "structure": {"cell": {"a": 5.246, "b": 5.57, "c": 9.153, "beta": 124.63}, "sites": [["Y", "4e", 0.2309, 0.0713, 0.7497], ["Cu", "2a", 0, 0, 0], ["Fe", "2d", 0.5, 0, 0.5], ["O", "4e", 0.1411, 0.1955, 0.4463], ["O", "4e", 0.2523, 0.6984, 0.445], ["O", "4e", 0.3563, 0.0351, 0.25]], "relaxed_in": "r²SCAN+U (U = 2.5 eV on Fe)", "starting_structure": "a calculated one from the Alexandria database"}, "values": {"static_permittivity": 22.2, "electronic_permittivity": 7.55, "ionic_permittivity": 14.6, "refractive_index": 2.75, "principal_refractive_indices": [2.662, 2.741, 2.839], "birefringence": 0.176, "reflectance_below_the_gap": 0.218, "electronic_polarisability_Å3_per_formula_unit": 18.0, "static_permittivity_tensor": [[22.9, 0, 0.6], [0, 21.9, 0], [0.6, 0, 21.7]], "electronic_permittivity_tensor": [[7.51, 0, -0.05], [0, 8.06, 0], [-0.05, 0, 7.09]], "born_charges_e": [{"site": "Y", "mean": 3.87, "tensor": [[3.96, 0.17, -0.29], [0.44, 3.98, -0.03], [0.18, -0.4, 3.67]]}, {"site": "Cu", "mean": 2.42, "tensor": [[2.24, 0.65, -0.8], [-0.43, 2.61, 0.02], [0.78, 0.33, 2.4]]}, {"site": "Fe", "mean": 4.79, "tensor": [[4.64, 0.2, 0.22], [-0.16, 5.05, -0.02], [-0.11, -0.11, 4.67]]}, {"site": "O1", "mean": -2.5, "tensor": [[-2.37, 0.89, 0.39], [0.32, -3.15, -0.61], [0.01, -0.05, -1.97]]}, {"site": "O2", "mean": -2.48, "tensor": [[-2.64, -0.37, 0.12], [-0.76, -2.75, 0.17], [-0.02, -0.31, -2.05]]}, {"site": "O3", "mean": -2.49, "tensor": [[-2.39, 0.19, 0.07], [0.42, -1.91, -0.05], [-0.5, -0.19, -3.17]]}], "infrared_active_frequencies_cm-1": [101, 136, 152, 173, 176, 185, 196, 212, 218, 255, 268, 274, 287, 297, 304, 306, 312, 339, 339, 345, 363, 377, 379, 418, 442, 494, 509, 511, 514, 532, 537, 551, 553], "permittivity_that_each_adds": [0.0, 0.02, 0.03, 0.49, 0.01, 1.7, 1.74, 0.0, 0.37, 0.75, 0.03, 0.86, 0.55, 0.06, 0.84, 0.01, 0.29, 0.68, 0.42, 1.92, 0.43, 0.0, 1.28, 0.83, 0.5, 0.06, 0.02, 0.1, 0.09, 0.08, 0.01, 0.18, 0.28], "other_optical_frequencies_cm-1": [140, 146, 167, 177, 181, 214, 266, 276, 310, 320, 329, 358, 362, 407, 410, 416, 425, 463, 487, 488, 529, 542, 558, 587], "highest_polar_longitudinal_frequency_cm-1": 632}, "ground_state": {"method": "r²SCAN+U", "program": "dft", "energy_above_hull_meV_per_atom": 8, "magnetic_order": "ferrimagnetic"}, "notes_on_the_results": {"notes": ["Of the 14.6 that the ions add to the mean permittivity, 1.92 comes from the vibration at 345 cm⁻¹ (kinetic energy 59% O, 22% Cu and 16% Fe), 1.74 from that at 196 cm⁻¹ (50% Y, 22% O and 18% Cu) and 1.70 from that at 185 cm⁻¹ (46% Y, 21% Cu, 19% O and 13% Fe). The lowest vibration that adds 0.1 or more is at 173 cm⁻¹ (43% Cu, 32% O and 22% Fe), and adds 0.49. The polar vibrations' mean frequency, weighted by what each adds and taken over inverse squares, is 263 cm⁻¹.", "The lowest optical vibration's kinetic energy is 67% Y and 17% O, and the highest one's 100% O.", "Where the gap without exact exchange is narrow or closed, as it is here, HSE06's electronic permittivity can be far off.", "The structure's symmetry forbids piezoelectricity.", "For comparison, the crystal was relaxed again and calculated wholly in PBEsol, with a U of 7 eV on Cu and 3.5 eV on Fe. Its volume there is 0.3% larger. Its gap on the k-mesh is then 0.71 eV. Its largest moment is 3.1 μB, against 3.8. That gives a mean electronic permittivity of 7.61 and a static one of 22.8, with the lowest vibration at 78 cm⁻¹. That relaxation, and any run in PBEsol with phonons or Berry phases, count in this record's times, but not in its values.", "The remaining notes are on the crystal's structure and ground state.", "The crystal has moments on Cu, which has no U, and in our tests on such compounds the gap in r²SCAN+U was typically a third of HSE06's."]}, "run_times": {"this_property": ["r²SCAN+U finite-difference Γ-point phonons with their ground state (20 atoms, 96 k-points, spin-polarised): 7.0 min on 16 vCPUs (AMD EPYC).", "r²SCAN+U single point with Berry-phase polarisation, 31 runs (20 atoms, 245 k-points, spin-polarised): 19 to 92 s each on 16 vCPUs (AMD EPYC), summing to 29 min.", "HSE06 single point (20 atoms, 36 k-points, spin-polarised): 45 s on 16 vCPUs (AMD EPYC).", "HSE06 DFPT permittivity and Born charges with their ground state (20 atoms, 36 k-points, further k-points of its own for the field's response, spin-polarised): 6.6 min on 32 vCPUs (AMD EPYC).", "PBEsol+U single point, 8 runs (20 atoms, spin-polarised): from 10 s (24 k-points, light settings) to 31 s (48 k-points) on 4 vCPUs, summing to 3.2 min.", "PBEsol+U single point, 2 runs (20 atoms, spin-polarised): 15 s (192 k-points) and 18 s (180 k-points) on 16 vCPUs (AMD EPYC).", "PBEsol+U search for the lowest filling of the orbitals, 2 runs (20 atoms, 12 k-points, spin-polarised, light settings): 10 to 27 s each on 4 vCPUs.", "PBEsol+U relaxation (20 atoms, 90 k-points, spin-polarised, 11 steps): 33 s on 16 vCPUs (AMD EPYC).", "PBEsol+U single point with band energies, 3 runs (20 atoms, 180 k-points, spin-polarised): from 14 s (bands at 25 k-points) to 31 s (bands at 199 k-points) on 16 vCPUs (AMD EPYC), summing to 61 s.", "PBEsol+U DFPT Γ-point phonons, permittivity and Born charges with their ground state (20 atoms, 180 k-points, further k-points of its own for the field's response, spin-polarised): 5.2 min on 16 vCPUs (AMD EPYC).", "Together these used 16 vCPU-hours."]}}